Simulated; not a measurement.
{"formula": "ZnBeGe2N4", "space_group": "I-4", "property": "point defect", "of": {"defect": "Zn on Be's site"}, "method": {"name": "DD-RSH-CAM supercell at one k-point, with the atoms held where r²SCAN left them after a search in PBEsol, and corrected for its size", "program": "VASP 6.6.1, with our DFT code for the band gap and the permittivities, and pydefect 0.10.1 for the correction"}, "notes": ["Charges from +2 to −2 were calculated, in a supercell of 80 atoms whose images lie 9.7 Å apart. There, at one mean-value k-point, away from Γ, VASP relaxed 15 defect structures with PBEsol, and then, with r²SCAN, the best at each charge that the defect held. A relaxation stops, often at its first step in the second functional, once it is predicted to gain under 4 meV more in the first or 8 meV in the second, and that gain is counted. One that runs out of steps may have up to 50 meV left. The size correction (after Kumagai and Oba) uses a static permittivity of 9.7 to 9.8 by axis.", "An electron that might trap itself beside it wasn't sought. Only the nearest neighbours are listed, so longer bonds may be left out.", "The remaining notes are on the crystal's structure and ground state.", "The gap in r²SCAN is typically 20 to 30% too narrow, by our tests."], "structure": {"cell": {"a": 4.352, "c": 8.648}, "sites": [["Zn", "2a", 0, 0, 0], ["Be", "2c", 0, 0.5, 0.25], ["Ge", "2b", 0, 0, 0.5], ["Ge", "2d", 0, 0.5, 0.75], ["N", "8g", 0.2286, 0.2429, 0.3658]], "relaxed_in": "r²SCAN", "starting_structure": "a calculated one from the Open Quantum Materials Database"}, "values": {"host_band_gap_eV": 4.36, "stable_charges": [0], "transition_levels": []}, "ground_state": {"method": "r²SCAN", "program": "our DFT code", "energy_above_hull_meV_per_atom": 38, "magnetic_order": "none"}, "notes_on_the_results": {"notes": ["VASP then ran DD-RSH-CAM on one of the defect's structures and on the perfect cell, with the atoms held. Those are the states that were stable in r²SCAN or might become so, and the hybrid hasn't tested any other charge. The valence-band top is the perfect cell's highest level, moved by r²SCAN's step from its k-point to the true top, and the gap of 4.4 eV is DD-RSH-CAM's by our DFT code. DD-RSH-CAM's share of exact exchange falls from 100% at short range to 19% at long range, which is the inverse of the crystal's electronic permittivity, and is half way between at 0.3 Å.", "The defect is neutral at every Fermi level, with no level found in the gap. No positive state was found to be stable in the gap. No negative state was found to be stable in the gap.", "Counting from the valence-band top, the study from r²SCAN's energies, in HSE06's gap of 3.8 eV, has no level in the gap.", "At a charge of 0, it has 4 N at 1.99 Å, where Be had 4 N at 1.80 Å."], "on_the_method": {"known_error": "This sort of defect wasn't checked systematically, but donors' levels deeper than 0.1 eV were 0.4 eV from measured ones on average, and anion vacancies' 0.2 eV."}}, "run_times": {"this_property": ["Our DFT code, r²SCAN DFPT permittivity and Born charges with their ground state (8 atoms, 6×6×6 k-mesh, further k-points of its own for the field's response): 12 s on 16 vCPUs (AMD EPYC).", "Our DFT code, RPA@r²SCAN dielectric matrix at one q-point with its ground state (8 atoms, 9 k-points, 735 empty bands, 150 eV screening cutoff): 13 s on 4 vCPUs (AMD EPYC).", "Our DFT code, DD-RSH-CAM single point (8 atoms, 128 k-points): 19 s on 16 vCPUs (AMD EPYC).", "Our DFT code, r²SCAN single point (8 atoms, 128 k-points): 4 s on 4 vCPUs (AMD EPYC 9R45).", "Our DFT code, HSE06 single point (8 atoms, 128 k-points): 15 s on 16 vCPUs (AMD EPYC).", "Our DFT code, r²SCAN single point with band energies (8 atoms, 245 k-points, bands at 4 k-points): 8 s on 4 vCPUs (AMD EPYC).", "Our DFT code, r²SCAN DFPT Γ-point phonons, permittivity and Born charges with their ground state (8 atoms, 6×6×6 k-mesh, further k-points of its own for the field's response): 18 s on 16 vCPUs (AMD EPYC).", "pydefect, finite-size charge corrections, 14 runs: 2 s each on 4 vCPUs (AMD EPYC), summing to 28 s.", "Its runs, timed or not, include those on the perfect crystal, and the semilocal search for the defect's structures."]}}